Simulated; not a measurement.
{"formula": "Pb2Ti4O9F2", "space_group": "C2/m", "property": "surface energy and band edges", "of": {"face": "(1 0 -1)", "termination": "Pb, with O at 0.12 Å beneath it as cut"}, "method": {"name": "r²SCAN on a slab, with HSE06 for the band edges that are marked so", "program": "dft", "known_error": "In our tests on ten faces, ionisation energies were on average 0.4 eV off in HSE06 and 0.8 in r²SCAN, and up to 1.1 and 1.7 too low (MgO), and seven faces' affinities 0.3 and 0.4 eV off on average, and up to 0.9 and 1.2; the surface energy is untested."}, "notes": ["The cut parts a slightly buckled plane of atoms, and a face that ends in the whole plane can have very different values.", "The cut breaks 9.7 Pb–O (2.50 Å), 4.9 Pb–F (2.42 Å) and 4.9 Ti–O (1.98 Å) bonds per nm², for the two new faces together.", "The slab is bare and stoichiometric. A learned potential (PET-OMat) chose its cut and starting positions, from which r²SCAN relaxed it, with its middle held. A reconstruction may have been missed.", "The remaining notes are on the crystal's structure and ground state.", "The gap in r²SCAN is typically 20 to 30% too narrow, by our tests."], "values": {"surface_energy_J_per_m2": 0.71, "ionisation_energy_eV": 5.99, "electron_affinity_eV": 3.26, "ionisation_energy_hse06_eV": 6.51, "electron_affinity_hse06_eV": 2.77, "gap_at_face_eV": 2.73, "tensile_surface_stress_averaged_over_directions_N_per_m": 1.3, "outer_atoms_move_out_from_slab_middle_A": {"Pb": {"least": -0.78, "greatest": 0.29}}}, "structure": {"cell": {"a": 14.771, "b": 3.819, "c": 10.272, "beta": 133.09}, "sites": [["Pb", "4i", 0.4166, 0, 0.1605], ["Ti", "4i", 0.1214, 0, 0.5469], ["Ti", "4i", 0.16, 0, 0.2255], ["O", "2a", 0, 0, 0], ["O", "4i", 0.0617, 0, 0.6632], ["O", "4i", 0.1202, 0, 0.3527], ["O", "4i", 0.3021, 0, 0.758], ["O", "4i", 0.3517, 0, 0.4293], ["F", "4i", 0.2147, 0, 0.064]], "relaxed_in": "r²SCAN", "starting_structure": "a calculated one from the Materials Project", "slab": {"atoms": 102, "thickness_A": 15.4, "surface_cell": {"a": 7.64, "b": 10.79, "gamma": 90.0}}}, "ground_state": {"method": "r²SCAN", "program": "dft", "energy_above_hull_meV_per_atom": 0, "magnetic_order": "none"}, "notes_on_the_results": {"notes": ["Relaxing doubles the face's cell.", "The values leave out spin–orbit coupling, which takes the crystal's gap from 2.73 to 2.72 eV, and can move both band edges."]}, "run_times": {"this_property": ["The learned potential PET-OMat, first guess at the structure, which DFT may not use (17 atoms): 9 s on 4 vCPUs (AMD EPYC).", "The learned potential PET-OMat, screening and relaxations of candidate slabs, 4 runs: from 81 s (at most 128 atoms, 1 face) to 8.3 min (at most 128 atoms, 16 faces) on 16 vCPUs (AMD EPYC), summing to 17 min.", "r²SCAN relaxation in a fixed cell, 6 runs (cell with vacuum): from 26 s (68 atoms, 6 k-points, 8 steps) to 3.6 min (85 atoms, 9 k-points, 8 steps) on 16 vCPUs, summing to 8.8 min.", "r²SCAN single point, 10 runs: from 7 s (51 atoms, 4 k-points, cell with vacuum) to 59 s (102 atoms, 6 k-points, cell with vacuum) on 16 vCPUs, summing to 5.1 min.", "r²SCAN single point, 2 runs (17 atoms): 11 s (63 k-points) and 14 s (52 k-points) on 4 vCPUs (Intel Xeon).", "r²SCAN single point with band energies, 3 runs (cell with vacuum): from 1.7 min (102 atoms, 6 k-points, bands at 17 k-points) to 1.9 min (153 atoms, 4 k-points, bands at 14 k-points) on 16 vCPUs (Intel Xeon), summing to 5.5 min.", "r²SCAN single point with band energies, 2 runs (17 atoms, bands at 1 k-point): 9 s (60 k-points) and 9 s (40 k-points) on 4 vCPUs (Intel Xeon).", "HSE06 single point with band energies (17 atoms, 60 k-points, bands at 5 k-points): 34 s on 16 vCPUs (Intel Xeon).", "HSE06 single point, 3 runs (4 k-points, cell with vacuum): from 64 s (51 atoms) to 6.7 min (102 atoms) on 16 vCPUs (Intel Xeon), summing to 11 min.", "Together these used 13 vCPU-hours.", "These runs were for 3 cuts of its faces together."]}}